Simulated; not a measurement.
{"fragment": "SiCl4", "formula": "SiCl4", "covered_by": "Si*, 18 in the cell, or 11.8 a nm²", "face": "TaSi₂(10-12)", "about": "Part of a network of reactions for the thermal atomic layer deposition of TaSi2 on itself. The slab was cut from the crystal at rev-vdW-DF2's lattice (a = 4.800, c = 6.586 Å), and is 7.6 Å thick, with its lowest 52% of atoms held and Si outermost. In rev-vdW-DF2 it had the lowest surface energy of 24 endings of 6 low-index faces that aren't polar, each in its smallest cell, at chemical potentials midway between those of the film's equilibria with its two neighbouring solids. In rev-vdW-DF2's tests of this slab with Cl, CO and an adatom, a finer k-mesh than the energies' moved an energy of adsorption by up to 0.009 eV (0.6%), a wider cell (where the site was the same) by 0.01 eV (0.7%), and more held layers by 0.06 eV (3.8%), where the percentages are of those energies' mean size.", "method": "Plane-wave PAW DFT in our DFT code. rev-vdW-DF2 made the structures and vibrations, from starts that learned potentials proposed, and r²SCAN+rVV10, optB88-vdW and RPBE are single points on those structures. optB88-vdW is close kin to rev-vdW-DF2, so their agreement shows little. RPBE has no dispersion, so it binds large fragments too weakly, to the slab and to each other. A star marks what is adsorbed. Energies are electronic, with no zero-point energy unless they say so. PET-MAD ran with D3 dispersion. The slab is Ta27Si60, with its lowest 45 atoms held, in a cell of 1.53 nm² by 27.5 Å, with a dipole correction. Its k-mesh is 2×2 shifted for structures and 3×3 shifted for energies, which are extrapolated from a Gaussian smearing of 0.2 eV. Each energy had a search for lower electronic states. rev-vdW-DF2's also tested for a magnet, and the other methods have spin only where it found one. In a bond or a structure the slab's atoms are marked (s) and the layer's (l), and z is from the slab's highest atom under the layer alone. Atoms count as bonded within 1.22 times the sum of their covalent radii plus 0.1 Å, and hollows of different stacking aren't told apart. Wavenumbers are with the slab held still, so by the reduced mass the stretch of a bond to one of its atoms is too low, by up to about half where that atom is much the lighter. The layer is held still too, so the stretch of a heavy atom's bond to one of its light atoms can be several times too low. The layer serves as the surface. Its atoms stay near their places in the lowest arrangement found in which all touch the slab, and none of the slab's moves by over about 1.8 Å. Each energy is taken against that layer alone. Whatever the equation names is added to the whole layer. Whether such a layer would form, or last at a process's temperature, isn't tested here.", "the_layer_alone_in_rev-vdW-DF2": {"copies_by_their_bonds": {"Si to 1 Si and 1 Ta": 5, "Si to 3 Si and 1 Ta": 4, "Si to 2 Si and 2 Ta": 4, "Si to 1 Si": 2, "Si to 4 Si and 2 Ta": 1, "Si to 1 Si and 2 Ta": 1, "no bond to the slab": 1}, "contacts_of_bonding_length_between_copies": {"Si–Si": 20}, "it_rebuilds_the_face": "It moves atoms of the slab by up to about 1.6 Å."}, "known_errors": ["Against 9 binding energies of H, O and small molecules on Ru, Rh and Ir, derived from measurements, the mean absolute error was 0.33 eV (29% of the mean size) in rev-vdW-DF2, 0.49 (43%) in r²SCAN+rVV10, 0.33 (29%) in optB88-vdW and 0.29 (25%) in RPBE. In rev-vdW-DF2, all of them were too strong. RPBE's error is mostly that of NH₃ and two alkanes, which it binds too weakly or not at all. In rev-vdW-DF2, 7 differences between them of over 0.2 eV (0.61 on average) were 25% off, and 100% had the right sign. So rev-vdW-DF2 missed our pass mark (0.2 eV and 25%, with differences under 50% off and 85% right in sign). Trends between faces are barely tested. No measured case had a halogen, a precursor or a large ligand, or was on Mo or a compound.", "That check is of clean faces. Among spectators only two values were checked, water's binding among O on Ru and CO's barrier to burning among O on Rh (with 0.44 of a layer, against the measured 0.5), and the mean absolute error was 0.18 eV (20% of the mean size) in rev-vdW-DF2, 0.33 (37%) in r²SCAN+rVV10, 0.18 (21%) in optB88-vdW and 0.27 (30%) in RPBE. These are too few for a pass.", "A lower arrangement may exist. A fragment that is no step's reactant has seldom had such a start.", "Of 161 random states and tops on covered faces, a search twice as long from another seed found one lower by over 0.1 eV for 29 (18%), by 1.12 eV at most, and only a higher one for 25. It found one for 1 of the 2 that had none.", "In 14 random cases with no spin in the narrower cells, VASP's r²SCAN+rVV10 gave the saddles' heights over their two ends within 0.008 eV of this program's on average (1.0% of their mean size), and 0.04 eV at worst."], "search": "The learned potential PET-MAD relaxed 112 starts, and then 96 changes to the lowest. The starts brought the free molecule down onto the layer, so a lower form may lie behind a barrier. Another learned potential relaxed the lowest again, with more starts. DFT relaxed 5 of the proposed structures.", "reaction": "SiCl4(g) → SiCl4*", "its_energy_eV": {"covered": {"rev-vdW-DF2": -0.48, "r²SCAN+rVV10": -0.48, "optB88-vdW": -0.61, "RPBE": 0.25, "range": "0.86 eV, 189% of their mean size (0.13 eV without RPBE)", "signs": "differ, but only by RPBE's"}, "clean": {"rev-vdW-DF2": -0.41, "r²SCAN+rVV10": -0.42, "optB88-vdW": -0.52, "RPBE": 0.22}}, "rise_from_the_clean_face_eV": {"rev-vdW-DF2": -0.07, "r²SCAN+rVV10": -0.06, "optB88-vdW": -0.09, "RPBE": 0.03, "range": "0.12 eV, of values near zero (0.03 eV without RPBE)", "signs": "too near zero to tell"}, "in_rev-vdW-DF2": {"bonded": "no bond to the slab", "bonded_on_the_clean_face": "no bond to the slab", "bonds_to_the_slab_Å": "none, and the nearest contact is 3.66 Å", "own_bonds_Å": {"Cl1–Si2": 2.04, "Si2–Cl3": 2.04, "Si2–Cl4": 2.04, "Si2–Cl5": 2.03}, "bader_charge_e": -0.04, "bader_charges_e": {"Cl1": -0.72, "Si2": 2.86, "Cl3": -0.73, "Cl4": -0.74, "Cl5": -0.71}, "work_function_eV": {"the_layer_alone": 4.92, "with_it": 4.84}, "wavenumbers_cm-1": "5 15 27 34 37 44 139 141 203 206 207 392 571 579 591", "structure_Å": "Cl1 0.00 0.00 3.46; Si2 1.95 0.27 3.99; Cl3 3.07 -1.32 3.38; Cl4 2.67 1.97 3.13; Cl5 2.08 0.44 6.01"}, "run_times": ["a search for a fragment's layers with the learned potential PET-MAD (120 atoms): 3,167 s on 16 vCPUs (AMD EPYC).", "anneals by molecular dynamics, and relaxations with a learned potential, and not DFT (105 atoms): 94 s on one shared H100.", "relaxations with a learned potential, and not DFT, 2 runs (105 to 110 atoms): 2 to 23 s each on one shared H100.", "rev-vdW-DF2 relaxation of a slab in our DFT code, 9 runs (105 to 110 atoms): 73 to 1,046 s each on 16 vCPUs (AMD EPYC, Intel Xeon).", "rev-vdW-DF2 single point on a slab in our DFT code, with a search for lower electronic states, 4 runs (105 to 110 atoms): 32 to 478 s each on 16 vCPUs (AMD EPYC).", "a search for a fragment's poses with the learned potential PET-MAD (110 atoms): 744 s on 16 vCPUs (AMD EPYC).", "r²SCAN+rVV10 single point on a slab in our DFT code, with a search for lower electronic states, 2 runs (105 to 110 atoms): 229 to 628 s each on 16 vCPUs (AMD EPYC, Intel Xeon).", "optB88-vdW single point on a slab in our DFT code, with a search for lower electronic states, 2 runs (105 to 110 atoms): 70 to 74 s each on 16 vCPUs (AMD EPYC).", "RPBE single point on a slab in our DFT code, with a search for lower electronic states, 2 runs (105 to 110 atoms): 56 to 79 s each on 16 vCPUs (AMD EPYC).", "rev-vdW-DF2 force constants of an adsorbate by finite differences in our DFT code (110 atoms): 708 s on 16 vCPUs (AMD EPYC)."]}